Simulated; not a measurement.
{"formula": "Sb2Te2S", "space_group": "R-3m", "property": "surface energy and band edges", "of": {"face": "(0 0 0 1)", "termination": "Te, with Sb at 1.74 Å beneath it as cut"}, "method": {"name": "r²SCAN+rVV10 on a slab, with HSE06 for the band edges that are marked so", "program": "dft", "known_error": "In our tests on ten faces, ionisation energies were on average 0.4 eV off in HSE06 and 0.8 in r²SCAN, and up to 1.1 and 1.7 too low (MgO), and seven faces' affinities 0.3 and 0.4 eV off on average, and up to 0.9 and 1.2; the surface energy is untested."}, "notes": ["Layers, chains or molecules can stay where the learned potential left them, with forces under the limit, so the outer atoms' moves are unsure.", "The cut breaks no bond between nearest neighbours.", "The slab is bare and stoichiometric. A learned potential (PET-OMat) chose its cut and starting positions, from which r²SCAN+rVV10 relaxed it, with its middle held. A reconstruction may have been missed.", "The remaining notes are on the crystal's structure and ground state.", "Without spin–orbit coupling, a narrow gap in r²SCAN+rVV10 of a compound of Sb, Te, Hg or Tl can be too wide as well as too narrow.", "With spin–orbit coupling a gap in r²SCAN+rVV10 is usually too narrow, so it needn't be nearer the real one than the gap without."], "caution": "Some of these results are doubtful; see the notes after them.", "values": {"surface_energy_J_per_m2": 0.16, "cleavage_energy_meV_per_A2": 20.1, "ionisation_energy_eV": 4.67, "electron_affinity_eV": 4.39, "ionisation_energy_hse06_eV": 4.77, "electron_affinity_hse06_eV": 4.32, "gap_at_face_eV": 0.28, "tensile_surface_stress_averaged_over_directions_N_per_m": 0.1, "outer_atoms_move_out_from_slab_middle_A": {"Te": -0.01}}, "structure": {"cell": {"a": 4.156, "c": 30.055}, "sites": [["Sb", "6c", 0, 0, 0.3887], ["Te", "6c", 0, 0, 0.2199], ["S", "3a", 0, 0, 0]], "relaxed_in": "r²SCAN+rVV10", "starting_structure": "a calculated one from the Alexandria database", "slab": {"atoms": 15, "thickness_A": 30.1, "surface_cell": {"a": 4.16, "b": 4.16, "gamma": 120.0}}}, "ground_state": {"method": "r²SCAN+rVV10", "program": "dft", "energy_above_hull_meV_per_atom": 2, "magnetic_order": "none"}, "notes_on_the_results": {"notes": ["The values leave out spin–orbit coupling, which takes the crystal's gap from 0.28 to 0.00 eV, and can move both band edges. If it inverts the bands, the real face may have states that cross the gap."]}, "run_times": {"this_property": ["The learned potential PET-OMat, first guess at the structure, which DFT may not use (5 atoms): 7 s on 4 vCPUs (Intel Xeon).", "The learned potential PET-OMat, screening and relaxations of candidate slabs, 2 runs (at most 128 atoms): 36 s (1 face) and 1.9 min (14 faces) on 16 vCPUs (AMD EPYC).", "r²SCAN+rVV10 relaxation in a fixed cell (10 atoms, 36 k-points, cell with vacuum, 4 steps): 11 s on 4 vCPUs (AMD EPYC).", "r²SCAN+rVV10 relaxation in a fixed cell, 3 runs (cell with vacuum): from 7 s (15 atoms, 36 k-points, 2 steps) to 75 s (45 atoms, 12 k-points, 6 steps) on 16 vCPUs (AMD EPYC), summing to 2.2 min.", "r²SCAN+rVV10 single point, 6 runs: from 8 s (10 atoms, 16 k-points, cell with vacuum) to 33 s (30 atoms, 4 k-points, cell with vacuum) on 4 vCPUs (AMD EPYC), summing to 94 s.", "r²SCAN+rVV10 single point, 2 runs (14 k-points, cell with vacuum): 21 s (30 atoms) and 38 s (45 atoms) on 16 vCPUs (AMD EPYC).", "r²SCAN+rVV10 single point with band energies, 2 runs (cell with vacuum): 7 s (15 atoms, 49 k-points, bands at 16 k-points) and 73 s (45 atoms, 14 k-points, bands at 24 k-points) on 16 vCPUs (AMD EPYC).", "r²SCAN+rVV10 single point with band energies, 2 runs (5 atoms, bands at 1 k-point): 5 s (100 k-points) and 5 s (121 k-points) on 4 vCPUs (AMD EPYC).", "HSE06 single point with band energies, 2 runs (5 atoms, 100 k-points): 11 s (bands at 4 k-points) and 13 s (bands at 3 k-points) on 16 vCPUs (AMD EPYC).", "HSE06 single point, 2 runs (cell with vacuum): 23 s (10 atoms, 16 k-points) and 16 min (30 atoms, 4 k-points) on 16 vCPUs (AMD EPYC).", "Together these used 6.5 vCPU-hours.", "These runs were for 2 cuts of its faces together."]}}